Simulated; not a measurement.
{"formula": "Sc2S3", "space_group": "Fddd", "property": "point defect", "of": {"defect": "interstitial S"}, "method": {"name": "r²SCAN supercell at one k-point, searched from several starting structures in PBEsol, corrected for its size, and set against HSE06's band edges", "program": "VASP 6.6.1, with our DFT code for the band edges and the permittivity, and pydefect 0.10.1 for the correction", "known_error": "This sort of defect wasn't checked systematically, but donors' levels deeper than 0.1 eV were 0.4 eV from measured ones on average, and anion vacancies' 0.6 eV; formation energies were 0.5 eV off for Schottky and Frenkel pairs, nearly all in halides, and a like calculation of neutral oxygen vacancies was 0.8 eV off."}, "notes": ["Charges from 0 to −2 were calculated, in a supercell of 60 atoms whose images lie 10.4 Å apart. There, at one mean-value k-point, away from Γ, VASP relaxed eleven defect structures with PBEsol, and then, with r²SCAN, the best at each charge that the defect held. A relaxation stops, often at its first step in the second functional, once it is predicted to gain under 4 meV more in the first or 8 meV in the second, and that gain is counted. One that runs out of steps may have up to 50 meV left. The size correction (after Kumagai and Oba) uses a static permittivity of 19 to 20 by axis.", "Only its likeliest places were calculated, so a lower one may have been missed. Only the nearest neighbours are listed, so longer bonds may be left out.", "The remaining notes are on the crystal's structure and ground state.", "The gap in r²SCAN is typically 20 to 30% too narrow, by our tests."], "caution": "Some of these results are doubtful; see the notes after them.", "structure": {"origin_choice": 2, "cell": {"a": 7.414, "b": 10.418, "c": 22.121}, "sites": [["Sc", "16g", 0.125, 0.125, 0.0414], ["Sc", "16g", 0.125, 0.125, 0.3775], ["S", "16e", 0.3654, 0.125, 0.125], ["S", "32h", 0.1166, 0.3702, 0.2056]], "relaxed_in": "r²SCAN", "starting_structure": "a calculated one from the Materials Project"}, "values": {"host_band_gap_eV": 1.99, "stable_charges": [0], "further_charges_may_be_stable": true, "transition_levels": [], "formation_energy_with_fermi_level_at_valence_band_top_eV": {"0": 1.45}, "formation_energy_with_fermi_level_in_mid_gap_eV": 1.45, "growth_for_these_energies": {"favours_the_defect": "most", "chemical_potentials_from_elements_at_0_K_eV": {"S": 0.0}, "in_equilibrium_with": ["elemental S"]}, "opposite_growth": {"chemical_potentials_from_elements_at_0_K_eV": {"S": -1.92}, "in_equilibrium_with": ["solid Sc₃S₄ (structure by analogy)"], "adds_to_formation_energy_eV": 1.92}}, "ground_state": {"method": "r²SCAN", "program": "our DFT code", "energy_above_hull_meV_per_atom": 0, "magnetic_order": "none"}, "notes_on_the_results": {"notes": ["Aligned by the mean electrostatic potential, HSE06's valence-band top lies 0.31 eV below r²SCAN's, and its conduction-band bottom 0.29 eV above r²SCAN's, whose gap is 1.39 eV with the supercell's settings. Unless it is said below, a deep level stays put while those edges move, so its depth changes by that edge's shift.", "The defect is neutral at every Fermi level, with no level in the gap.", "At a charge of 0, it has 1 S at 2.09 Å and 1 Sc at 2.55 Å, and one S atom has moved 1.2 Å away from it.", "No run was made at a positive charge, since the search stops where PBEsol shows no level of the defect's own for more holes, so such a state isn't ruled out.", "With the Fermi level at the valence-band top, the formation energy is 8.20 eV at a charge of −2. By these runs that charge is never stable, and in a larger cell the defect may not keep it."]}, "run_times": {"this_property": ["Our DFT code, r²SCAN single point (20 atoms, 24 k-points): 10 s on 4 vCPUs (AMD EPYC).", "Our DFT code, HSE06 single point (20 atoms, 48 k-points): 1.7 min on 32 vCPUs (AMD EPYC).", "Our DFT code, r²SCAN single point with band energies (20 atoms, 63 k-points, bands at 4 k-points): 13 s on 4 vCPUs (AMD EPYC).", "Our DFT code, r²SCAN DFPT Γ-point phonons, permittivity and Born charges with their ground state (20 atoms, 48 k-points, further k-points of its own for the field's response): 70 s on 16 vCPUs (AMD EPYC).", "pydefect, finite-size charge corrections, 6 runs: 2 to 3 s each on 4 vCPUs (AMD EPYC), summing to 14 s.", "Its runs, timed or not, include those on the perfect crystal, and any on an element, but not those behind its hull of competing phases."]}}